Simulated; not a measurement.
{"formula": "SrMg2BiSb", "space_group": "P3m1", "property": "Seebeck coefficient against doping and temperature", "of": {"carriers": "electrons"}, "method": {"name": "Boltzmann equation at a constant relaxation time, on r²SCAN's bands with spin–orbit coupling and without rVV10", "program": "The DFT code and BoltzTraP2 26.3.1", "known_error": "In our tests on 18 doped crystals with gaps under 1 eV in r²SCAN, it missed 76 measured coefficients by 24 μV/K in the median, and nine in ten by under 100."}, "notes": ["BoltzTraP2 interpolated the bands from 489 k-points that symmetry leaves distinct, and misses further points near the edges by about 1 meV.", "Each mass is that of one parabolic band with as many electrons and the same conductivity or Seebeck coefficient. Those are of the electrons alone, and count the undoped crystal's own among them.", "The values without an axis are for grains of all orientations side by side.", "While one sign of carrier conducts, the coefficient depends on how the relaxation time changes with energy, and not on its length. The second set of values has scattering in proportion to the density of states, which in doped crystals missed measurements by more, nearly always falling short, and sometimes had the wrong sign.", "The highest power factor is sought among the dopings of 10¹⁷ to 10²¹ per cm³ that give the coefficient the carriers' own sign, and leave the Fermi level within 0.5 eV of the gap.", "Doping only moves the Fermi level in the static crystal's bands, which is crude at 10²¹ per cm³. Phonon drag and polarons are left out, and whether the crystal can be so doped or so heated isn't calculated.", "The remaining notes are on the crystal's structure and ground state.", "Without spin–orbit coupling, the gap in r²SCAN+rVV10 of a compound of Pb, Bi or Po can be far wider than the real one, as it is in PbTe and Bi₂Te₃.", "With spin–orbit coupling a gap in r²SCAN+rVV10 is usually too narrow, so it needn't be nearer the real one than the gap without."], "caution": "Some of these results are doubtful; see the notes after them.", "structure": {"cell": {"a": 4.753, "c": 7.875}, "sites": [["Sr", "1a", 0, 0, 0], ["Mg", "1b", "1/3", "2/3", 0.3668], ["Mg", "1c", "2/3", "1/3", 0.6203], ["Bi", "1b", "1/3", "2/3", 0.743], ["Sb", "1c", "2/3", "1/3", 0.2532]], "relaxed_in": "r²SCAN+rVV10", "starting_structure": "a calculated one from the Open Quantum Materials Database"}, "values": {"net_doping_per_cm3": [1e+18, 1e+19, 1e+20, 1e+21], "seebeck_coefficient_microvolt_per_K": {"300 K": [-517, -321, -143, -36], "600 K": [-608, -412, -220, -68], "900 K": [-437, -458, -268, -97]}, "seebeck_coefficient_with_scattering_by_density_of_states_microvolt_per_K": {"300 K": [-462, -268, -102, -20], "600 K": [-552, -360, -174, -42], "900 K": [-74, -398, -221, -64]}, "seebeck_coefficient_by_axis_microvolt_per_K": {"a": {"300 K": [-518, -321, -143, -35], "600 K": [-608, -411, -220, -69], "900 K": [-473, -459, -267, -98]}, "c": {"300 K": [-509, -314, -140, -40], "600 K": [-610, -415, -227, -65], "900 K": [-115, -451, -271, -85]}}, "conductivity_over_relaxation_time_1e18_per_ohm_m_s": {"300 K": [0.085, 0.85, 8.3, 72], "600 K": [0.081, 0.8, 7.9, 70], "900 K": [0.12, 0.77, 7.5, 67]}, "conductivity_over_relaxation_time_by_axis_1e18_per_ohm_m_s": {"a": {"300 K": [0.12, 1.2, 12, 99], "600 K": [0.11, 1.1, 11, 96], "900 K": [0.16, 1.1, 10, 93]}, "c": {"300 K": [0.018, 0.18, 1.7, 18], "600 K": [0.017, 0.17, 1.7, 17], "900 K": [0.035, 0.17, 1.6, 15]}}, "undoped_seebeck_coefficient_microvolt_per_K": {"600 K": -104, "900 K": -106}, "undoped_seebeck_coefficient_with_scattering_by_density_of_states_microvolt_per_K": {"600 K": 441, "900 K": 254}, "undoped_seebeck_coefficient_by_axis_microvolt_per_K": {"a": {"600 K": -189, "900 K": -181}, "c": {"600 K": 390, "900 K": 291}}, "undoped_conductivity_over_relaxation_time_1e18_per_ohm_m_s": {"600 K": 0.0036, "900 K": 0.084}, "undoped_conductivity_over_relaxation_time_by_axis_1e18_per_ohm_m_s": {"a": {"600 K": 0.0046, "900 K": 0.11}, "c": {"600 K": 0.0016, "900 K": 0.04}}, "undoped_carriers_of_each_sign_per_cm3": {"600 K": 2.3e+16, "900 K": 5.9e+17}, "fermi_level_above_the_conduction_band_bottom_eV": {"300 K": [-0.09, -0.03, 0.05, 0.27], "600 K": [-0.24, -0.12, 0.02, 0.27], "900 K": [-0.39, -0.23, -0.03, 0.25]}, "conductivity_mass_in_electron_masses": {"300 K": [0.33, 0.33, 0.34, 0.39], "600 K": [0.35, 0.35, 0.36, 0.4], "900 K": [0.37, 0.37, 0.37, 0.42]}, "seebeck_mass_in_electron_masses": {"300 K": [1.2, 1.2, 1.2, 1.2], "600 K": [1.2, 1.2, 1.2, 1.2], "900 K": [1.2, 1.2, 1.2, 1.2]}, "highest_power_factor_over_relaxation_time_1e10_W_per_m_K2_s": {"300 K": 17, "600 K": 45, "900 K": 73}, "doping_at_that_power_factor_per_cm3": {"300 K": 1e+20, "600 K": 3e+20, "900 K": 4e+20}, "seebeck_coefficient_at_that_power_factor_microvolt_per_K": {"300 K": -130, "600 K": -141, "900 K": -154}, "gap_of_these_bands_eV": 0.77}, "ground_state": {"method": "r²SCAN+rVV10", "program": "dft", "energy_above_hull_meV_per_atom": 2, "magnetic_order": "none"}, "notes_on_the_results": {"notes": ["The undoped crystal's own electrons and holes change the coefficient by 10 μV/K or more up to 10¹⁸ per cm³ at 900 K, and the second set's often at heavier doping and lower temperature too. Those values hang on the gap, and on giving electrons and holes the same relaxation time. r²SCAN usually makes a gap too narrow. HSE06 gives these bands a gap of 0.86 eV.", "The bands have a gap of 0.77 eV, against a gap of 1.25 eV without spin–orbit coupling.", "Within 0.3 eV of their bottom, the conduction bands have minima at M (3 valleys). Valleys with a barrier of under 15 meV between them count as one.", "The undoped values hang on the gap, and the coefficient above all on the assumption that electrons and holes have the same relaxation time. At 600 and 900 K the two sets disagree even in its sign, so the bands alone don't settle it. At 600 K they hold only for a perfect crystal, since a real one's defects can outnumber so few carriers. At 300 K the gap is too wide for the sums to give them."]}, "run_times": {"this_property": ["r²SCAN single point, 2 runs (5 atoms): 7 s (75 k-points) and 11 s (288 k-points) on 4 vCPUs (AMD EPYC).", "r²SCAN single point with band energies, 2 runs (5 atoms, 75 k-points): 10 s (bands at 25 k-points) and 15 s (bands at 68 k-points) on 4 vCPUs (AMD EPYC).", "r²SCAN+SOC single point with band energies, 4 runs (5 atoms, 75 k-points): from 11 s (bands at 38 k-points) to 21 s (bands at 153 k-points) on 16 vCPUs (AMD EPYC), summing to 61 s.", "BoltzTraP2, band interpolation and Boltzmann transport (5 atoms, 8 bands, 489 irreducible k-points): 25 s on 4 vCPUs (AMD EPYC).", "BoltzTraP2, band interpolation and search for valleys (5 atoms, 8 bands, 489 irreducible k-points): 25 s on 4 vCPUs (AMD EPYC).", "Together these used 22 vCPU-minutes."]}}